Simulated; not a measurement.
{"title": "Br₂ breaking its Br–Br bond, on bare Si(111), with adatoms and rest atoms (2×2)", "sort": "an etchant's dissociation", "process": "chemical etching, by neutral molecules or atoms in a vacuum, with no ions, light or solvent", "equation": "the surface + Br₂(g) → 2 Br (each on 1 Si), with the surface's Si49–Si73 and Si56–Si68 and Si65–Si73 parted, and Si72–Si73 formed", "notation": "A star marks an atom that is bound to the rest of the solid, a dot a dangling bond, and (g) one molecule or atom in the gas.", "surface": "bare Si(111), with adatoms and rest atoms (2×2).", "molecules": ["Br₂, bromine"], "series": [{"series": "A molecule breaks one of its bonds on a bare surface (the surface: bare Si(111), with adatoms and rest atoms (2×2))", "what_changes": "the etchant", "here": "Br₂"}, {"series": "A molecule breaks one of its bonds on a bare surface (the etchant: Br₂)", "what_changes": "the surface and its site", "here": "bare Si(111), with adatoms and rest atoms (2×2)"}], "method": {"slab": "The slab was cut from the bulk crystal, with 3 bilayers, adatoms on T4 sites and an H-capped back. The lowest bilayer and its H are held. For this record DFT relaxed all but the 36 held atoms of the slab's 87 (Si₇₅H₁₂), in a periodic cell of 13.31 by 13.31 Å at 120° (1.54 nm²) that is 27.5 Å high.", "dft": "Plane-wave PAW DFT, with a cutoff of 510 eV (around which the plane waves fade out), a 2×2 mesh of k-points shifted from Γ by 0.5 and 0.5 of a step, Gaussian smearing of 0.01 eV and a dipole correction. Each gas is one molecule in a box, at the same cutoff. Structures were converged on r²SCAN+rVV10's own forces, to 0.03 eV/Å unless a doubt says otherwise, by our optimiser, in which a learned potential only chooses the next point. Each energy is then a single point with a search for lower electronic states, magnetic ones included. The values in HSE06-D3(BJ), rev-vdW-DF2 and RPBE are such single points on r²SCAN+rVV10's structures, and not those methods' own minima or saddles. RPBE has no dispersion term, so can put a state that dispersion binds, as it does a large adsorbed molecule, far too high.", "search": "Paths were searched with the potential PET-MAD (PET-MAD-S 1.6, learned from r²SCAN without spin), with D3(BJ) added. From 4 choices of reacting atoms it relaxed 80 poses with the bonds half made, tried to climb from 16 of them to saddles, and drove the bonds from 10 other starts, and found 10 paths, repeats included. The choices were of these sorts: with only Br drawn to Si; with Br drawn to Si and Br to Si. One of the lowest paths was then tried in DFT. A lower path, or another reaction altogether, may exist. Any barrier between the gas and the path's start wasn't searched for in DFT. Beside those counts, a second search from 40 new starts, with another learned potential, offered DFT no further path. The lowest product was sought from poses of the whole gas, and then by 388 relaxations in another learned potential, with the fragments set down at random sites or as in like cases' products. DFT relaxed 2 of the forms that those searches gave, and 1 more, built by rule from this or like cases' products. The times that are listed leave out those searches' runs on the potentials.", "zero_point_terms": "They are harmonic, from the vibrations of 12 atoms at and around the reacting bonds, with all the others held."}, "known_errors": ["This sort of step hasn't been checked against measurements. Where 17 saddles from the same search were set against experiments, mostly for small molecules on silicon and metals, r²SCAN+rVV10's energy from the gas was off by 0.38 eV on average (70% of their mean size), and too low in 16.", "In a random 44 steps with a whole barrier, a harder search from another seed moved that by a mean 0.04 eV (3%), and lowered no highest saddle by over 0.05 eV, but in two it found only a barrier 0.3 or 0.5 eV (5 or 48%) higher. Of eight with a partial or stray path, it lowered one by 1.05 eV (75% of those barriers' mean). Of 11 with no barrier, it gave a saddle in one. ", "Energies are electronic ones, extrapolated to no smearing, with no zero-point, thermal or entropy terms and no spin–orbit coupling. They hold for this slab and coverage, and the slab's size wasn't varied for this case."], "doubts": ["Some of these results are doubtful; see the notes after them."], "reacting_bonds": {"mechanism_searched": "One Br–Br bond parts. The halves were drawn towards open atoms of the surface, but are free to end anywhere, or to part further.", "site_and_mechanism": "with only Br drawn to Si", "bonds_to_break": ["Br88–Br89"], "pairs_that_the_search_drew_together": ["Si62–Br88"]}, "outcome": "No barrier was found along this path. DFT followed it downhill to the reacted state. It starts 0.17 eV below the reactants apart, with the gas's nearest atom 4.0 Å from one of the surface's. The lowest product found is 2 Br (each on 1 Si), which leaves two unpaired electrons on the surface.", "values": [{"quantity": "barrier from the path's start to its end", "definition": "No saddle was found, in r²SCAN+rVV10. The other methods didn't test that.", "eV": {"r²SCAN+rVV10": 0.0}}, {"quantity": "reaction energy", "definition": "The energy of the path's end less that of the reactants apart. It's negative where the step releases energy. The product is the minimum in which this path ends, and may not be the lowest.", "eV": {"r²SCAN+rVV10": -3.37, "HSE06-D3(BJ)": -3.51, "rev-vdW-DF2": -3.09, "RPBE": -2.38}, "agreement": "The slab's 3 methods with dispersion agree on the sign, and span 0.42 eV, or 12% of r²SCAN+rVV10's value. RPBE, without dispersion, has the same sign as r²SCAN+rVV10.", "zero_point_term_to_add_eV": {"r²SCAN+rVV10": 0.03}}, {"quantity": "reaction energy to the lowest product found", "definition": "The energy of the same bond's splitting, to the lowest product found, which DFT relaxed from a start that was built by rule from this or a like case's product. No path to that product was calculated. This case's series take this value. In it Br88 is bonded to Si67; Br89 is bonded to Si62.", "eV": {"r²SCAN+rVV10": -4.85, "HSE06-D3(BJ)": -5.01, "rev-vdW-DF2": -4.34, "RPBE": -3.79}, "agreement": "The slab's 3 methods with dispersion agree on the sign, and span 0.67 eV, or 14% of r²SCAN+rVV10's value. RPBE, without dispersion, has the same sign as r²SCAN+rVV10."}], "notes": ["HSE06-D3(BJ)'s values are less sure, since the program warned of the path's end (dispersion reference change)."], "states": {"about": "All of these are r²SCAN+rVV10's, unless a key names another method. An atom's number is its place in the cell, and a bonded neighbour is any atom within about 1.3 times the sum of the covalent radii, which at a saddle can be a mere contact. Energies count from the surface before the step, with any arriving gas far away. Bader's charges are left out where their basins were doubtful, and on a slab with covalent bonds between like atoms, where their signs can mislead. Löwdin's are on another scale, and are too positive by the electrons that their orbitals miss, as their mean shows. A slab's gap and edges are those of the whole thin slab at its k-points, surface states and underside included, so they aren't the material's own. Those points omit Γ, so they can overstate even the slab's gap, and serve only to compare states. Where a molecule has no bound empty level, its LUMO is a state of its box. The dipole is the whole cell's, and is positive where its positive end is on top.", "in_order": [{"state": "the surface before the step", "is": "a minimum", "bonded_neighbours_Å": {"Si62": "Si59 2.35, Si51 2.35, Si50 2.35"}, "loewdin_charges_e": {"Si62": -0.18, "mean of all atoms": 0.04}, "gap_eV": {"r²SCAN+rVV10": 0.81, "HSE06-D3(BJ)": 1.13}, "band_edges_from_the_vacuum_eV": {"r²SCAN+rVV10": {"highest_filled": -5.11, "lowest_empty": -4.31}, "HSE06-D3(BJ)": {"highest_filled": -5.25, "lowest_empty": -4.11}}, "dipole_e_Å": -0.2}, {"state": "the arriving gas", "is": "a molecule of Br₂", "lengths_Å": {"Br88–Br89": 2.29}, "bonded_neighbours_Å": {"Br88": "Br89 2.29", "Br89": "Br88 2.29"}, "loewdin_charges_e": {"Br88": 0.03, "Br89": 0.03, "mean of all atoms": 0.03}, "homo_lumo_gap_eV": {"r²SCAN+rVV10": 2.65, "HSE06-D3(BJ)": 3.71}}, {"state": "the path's start", "is": "no minimum, but the point from which DFT's free relaxation began, as the potential's search placed it", "energy_eV": -0.17, "lengths_Å": {"Br88–Br89": 2.29, "Si62–Br88": 4.21}}, {"state": "the path's end", "is": "a minimum", "energy_eV": -3.37, "lengths_Å": {"Br88–Br89": 3.64, "Si62–Br88": 5.64}, "bonded_neighbours_Å": {"Si62": "Si51 2.36, Si59 2.37, Si50 2.37", "Br88": "Si68 2.31", "Br89": "Si65 2.27"}, "loewdin_charges_e": {"Si62": -0.16, "Br88": -0.22, "Br89": -0.18, "mean of all atoms": 0.04}, "gap_eV": {"r²SCAN+rVV10": 0.59, "HSE06-D3(BJ)": 0.9}, "dipole_e_Å": -0.34, "other_bonds_since_the_reactants": "Si65–Br89, Si68–Br88 and Si72–Si73 formed, and Si49–Si73, Si56–Si68 and Si65–Si73 parted"}]}, "structures": {"about": "Positions in Å of the reacting groups and the atoms that hold them, with the vacuum along +z. The minima and saddles are r²SCAN+rVV10's. The slab is periodic in its plane, so two bonded atoms may be printed a cell apart.", "the path's start": "Si50 4.30 0.01 13.92; Si51 1.18 1.80 13.92; Si59 1.18 -1.79 13.92; Si62 2.22 0.00 15.03; Si65 5.50 -2.01 14.45; Si68 8.99 0.00 14.45; Br88 2.91 0.73 19.12; Br89 3.37 -1.49 18.78", "the path's end": "Si50 4.35 0.04 13.91; Si51 1.26 1.81 13.96; Si59 1.19 -1.80 14.01; Si62 2.29 0.00 15.08; Si65 5.56 -1.93 14.52; Si68 8.78 0.03 14.96; Br88 7.61 0.27 16.93; Br89 5.19 -2.44 16.70"}, "notes_on_the_results": {"doubts": ["The (2×2) pattern is a model of the real face's larger 7×7 reconstruction.", "The program warned of the lowest product in HSE06-D3(BJ) (dispersion reference change).", "By the path's end, Si49–Si73, Si56–Si68 and Si65–Si73 parted too. The search didn't ask for that, and the energies include it."]}, "run_times": ["search for the step's paths with the learned potential PET-MAD and D3(BJ) (89 atoms): 530 s on 16 vCPUs (AMD EPYC).", "starts for a second search with the learned potential PET-MAD and D3(BJ) (89 atoms): 140 s on 8 vCPUs (Intel Xeon).", "searches for saddles and their ends with a learned potential, and not DFT (89 atoms): 31 s on one shared H100.", "r²SCAN+rVV10 relaxation, with the learned potential PET-MAD choosing the steps, 7 runs (87 to 89 atoms): 41 to 1,611 s each on 16 vCPUs (AMD EPYC, AMD EPYC 9755, Intel Xeon, Intel Xeon 6975P-C).", "r²SCAN+rVV10 single point, with a search for lower electronic states, 9 runs (87 to 89 atoms): 107 to 1,043 s each on 16 vCPUs (AMD EPYC, AMD EPYC 9755, Intel Xeon, Intel Xeon 6975P-C, Intel Xeon Platinum 8488C).", "r²SCAN+rVV10 relaxation of a molecule in the DFT code, with the learned potential PET-MAD choosing the steps (2 atoms): 9 s on 8 vCPUs (AMD EPYC).", "r²SCAN+rVV10 single point of a molecule in the DFT code, with a search for lower electronic states (2 atoms): 12 s on 8 vCPUs (AMD EPYC).", "r²SCAN+rVV10 search for saddles and their ends in the DFT code, with the learned potential PET-MAD choosing the steps (89 atoms): 967 s on 16 vCPUs (Intel Xeon).", "rev-vdW-DF2 single point, with a search for lower electronic states, 3 runs (87 to 89 atoms): 90 to 303 s each on 16 vCPUs (AMD EPYC, AMD EPYC 9755).", "RPBE single point, with a search for lower electronic states, 3 runs (87 to 89 atoms): 148 to 211 s each on 16 vCPUs (AMD EPYC 9755, Intel Xeon).", "HSE06-D3(BJ) single point, with a search for lower electronic states (89 atoms): 16 s on one H100.", "rev-vdW-DF2 single point of a molecule in the DFT code, with a search for lower electronic states (2 atoms): 9 s on 8 vCPUs (AMD EPYC).", "RPBE single point of a molecule in the DFT code, with a search for lower electronic states (2 atoms): 5 s on 8 vCPUs (AMD EPYC).", "HSE06-D3(BJ) single point of a molecule in the DFT code, with a search for lower electronic states (2 atoms): 8 s on 8 vCPUs (AMD EPYC).", "HSE06-D3(BJ) single point, with a search for lower electronic states, 2 runs (87 to 89 atoms): 375 to 639 s each on 16 vCPUs (AMD EPYC, Intel Xeon).", "r²SCAN+rVV10 force constants by finite differences in the DFT code, 2 runs (87 to 89 atoms): 858 to 1,249 s each on 16 vCPUs (AMD EPYC 9755, Intel Xeon 6975P-C).", "r²SCAN+rVV10 force constants by finite differences in the DFT code (2 atoms): 21 s on 8 vCPUs (AMD EPYC)."]}